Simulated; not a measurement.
{"formula": "Ta2Co3Rh3", "space_group": "Pmmm", "property": "magnetocrystalline anisotropy and orbital moments", "method": {"name": "r²SCAN with spin–orbit coupling, in the projected form, by second variation, summed by tetrahedra", "program": "dft", "known_error": "On 20 ferromagnetic metals in our tests, given their measured structures and orders, it had the measured easy direction for 16 and the anisotropy constant within a factor of two for 10, but another order can reverse its sign. r²SCAN has no unique form for spins that can tilt. On 60 random magnets with small cells, in the DFT code but with smearing, older PAW data and coarser k-meshes, the spin–orbit part in its multicollinear form, which we trust less, differed from the projected form's by a median of 21%, and had the other sign for 6. In the projected form, second variation came within 10% of self-consistent runs for 56 of the 58 of those that had both."}, "notes": ["The anisotropy field is 2K/M, the magnetic hardness is √(K/μ₀M²), and the bound on the energy product is for a coercivity as large as that field.", "With so heavy an element, second variation can be a third off a self-consistent result.", "The anisotropy is for 0 K, and includes the dipolar energy. We haven't tested the orbital moments against measurements.", "An element's sites are numbered as they come in the structure.", "The remaining notes are on the crystal's structure and ground state.", "r²SCAN puts the magnetic metals Cr, Fe and Co too low in energy beside many of their compounds, so one that has been made can seem unstable, most of all where that element is among its competing phases.", "r²SCAN can give a metal moments that are too large, or that the real one lacks, and can choose the wrong order."], "structure": {"cell": {"a": 3.708, "b": 3.769, "c": 7.68}, "sites": [["Ta", "2q", 0, 0, 0.2434], ["Co", "1b", 0.5, 0, 0], ["Co", "1e", 0, 0.5, 0], ["Co", "1g", 0, 0.5, 0.5], ["Rh", "1d", 0.5, 0, 0.5], ["Rh", "2t", 0.5, 0.5, 0.2421]], "relaxed_in": "r²SCAN", "starting_structure": "a calculated one from the Alexandria database"}, "values": {"anisotropy_constant_MJ_per_m3": 0.76, "anisotropy_energy_meV_per_magnetic_atom": 0.17, "easy_axis": "c", "hard_axis": "a", "direction_is_clear_of_the_k_point_error": true, "anisotropy_field_T": 5.1, "magnetic_hardness_parameter": 2.6, "bound_on_the_energy_product_kJ_per_m3": 28, "spin_magnetisation_T": 0.38, "orbital_moments_μB": {"spins along c": {"Ta": -0.013, "Co1": 0.047, "Co2": 0.055, "Co3": 0.075, "Rh1": 0.021, "Rh2": -0.005}, "spins along b": {"Ta": -0.011, "Co1": 0.062, "Co2": 0.062, "Co3": 0.076, "Rh1": 0.011, "Rh2": -0.003}}}, "ground_state": {"method": "r²SCAN", "program": "dft", "energy_above_hull_meV_per_atom": 20, "magnetic_order": "ferromagnetic"}, "notes_on_the_results": {"notes": ["Spin–orbit coupling is added to the collinear state by second variation. In r²SCAN the spin moments within atomic spheres are Ta −0.25, Co1 1.22, Co2 1.36, Co3 1.67, Rh1 0.23, Rh2 0.07 μB.", "The easiest direction is c. Spins along b cost 0.170 meV per magnetic atom more, and along a, the hardest, 0.471. The barrier between the first two is K = 0.76 MJ/m³, to within about 0.06 from the k-points and how they are summed.", "In meV per magnetic atom, the energy along b less that along c is made of +0.189 from spin–orbit coupling in second variation with smearing, −0.008 from removing the smearing and −0.011 from the dipolar fields between the atoms (without a sample's shape). Half the change in each element's spin–orbit energy is Ta +0.065, Co +0.006, Rh +0.023. That splits what two elements cause together equally between them, and would add up to the first part if second order were exact. Here the shares add up to +0.094, which is far from it, so they are at best a rough guide to which element causes the anisotropy.", "Orbital moments are means over a site's atoms, projected on orthogonalised (Löwdin) atomic orbitals, in second variation, and positive where parallel to the atom's spin.", "The dipolar part is summed over the spin density of the run without spin–orbit coupling. It leaves out each atom's field on itself, taking an atom to be all the points that lie nearest to it.", "In its projected form, r²SCAN sees the spin density only along the direction that is being tested, so a tilt of the spins away from that direction has no exchange field.", "The finest k-mesh has 13,230 points. The directions' energies are summed on it by tetrahedra, which have no smearing but converge more slowly with the k-mesh. The density, the spin and orbital moments and the elements' shares have a Gaussian smearing of 0.1 eV. The PAW data and the cutoff, of 561 eV, are the defaults of the DFT code."]}, "run_times": {"this_property": ["r²SCAN single point (8 atoms, 490 k-points, spin-polarised): 22 s on 8 vCPUs (Intel Xeon).", "NumPy and SciPy, dipolar sum over the spin density: 2 s on 8 vCPUs (Intel Xeon).", "r²SCAN single point with force-theorem magnetic anisotropy, continued from the converged state, 2 runs (8 atoms, 490 k-points, spin-polarised): 3.0 min (3,920-point k-mesh for the non-self-consistent bands) and 6.3 min (13,230-point k-mesh for the non-self-consistent bands) on 8 vCPUs (Intel Xeon).", "Together these used 78 vCPU-minutes."]}}